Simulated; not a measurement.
{"formula": "Nb6VRh", "space_group": "I4/mmm", "property": "plasma frequency and Fermi velocity", "method": {"name": "r²SCAN", "program": "The DFT code and BoltzTraP2 26.3.1", "known_error": "In our tests on 28 metals, its plasma frequencies missed the measured ones by 13% in the median and were mostly too high, most of all in the magnets Fe and FeSn, at 1.7 and 2.6 times the measured."}, "notes": ["BoltzTraP2 interpolated the bands from 915 irreducible k-points. The sums over the Fermi surface are at 300 K, without spin–orbit coupling. The plasma frequency is Drude's, unscreened. All electrons are taken to have one mean free path λ, which isn't calculated. Correlations that make electrons heavier are left out.", "These are the figures of the magnetic order that is given, and can change much with that order."], "caution": "The crystal's structure or ground state is in some doubt; see the notes after the results.", "structure": {"cell": {"a": 4.577, "c": 12.889}, "sites": [["Nb", "4e", 0, 0, 0.2456], ["Nb", "8g", 0, 0.5, 0.1225], ["V", "2a", 0, 0, 0], ["Rh", "2b", 0, 0, 0.5]], "relaxed_in": "r²SCAN", "starting_structure": "a calculated one from the Alexandria database"}, "values": {"plasma_frequency_eV": 5.02, "rms_fermi_velocity_1e5_m_per_s": 4.75, "resistivity_times_mean_free_path_1e-16_ohm_m2": 9.87, "lowest_plasma_frequency_eV": 3.53, "highest_plasma_frequency_eV": 5.62, "resistivity_times_mean_free_path_along_best_axis_1e-16_ohm_m2": 7.86, "resistivity_times_mean_free_path_along_worst_axis_1e-16_ohm_m2": 20.2}, "ground_state": {"method": "r²SCAN", "program": "dft", "energy_above_hull_meV_per_atom": 47, "magnetic_order": "antiferromagnetic", "kind_of_order_is_decided_in_this_method": false}, "notes_on_the_results": {"notes": ["The plasma frequency is 5.62 eV in the ab plane and 3.53 along c, with a root mean square of 5.02. On their own k-mesh, these sums have 0.72 states per eV and atom at the Fermi level.", "The resistivity times λ is 7.86 × 10⁻¹⁶ Ω m² in the ab plane and 20.2 along c, with a harmonic mean of 9.87.", "The remaining notes are on the crystal's structure and ground state.", "The magnetic order is undecided, since the lowest states are too close to rank with confidence. Only some starts reach its moments, and DFT often gives such a metal moments that the real one lacks, so this one's may not be real."]}, "run_times": {"this_property": ["r²SCAN single point with band energies, 9 runs (16 atoms, 400 k-points, spin-polarised): from 52 s (bands at 60 k-points) to 94 s (bands at 305 k-points) on 16 vCPUs (AMD EPYC), summing to 11 min.", "BoltzTraP2, band interpolation and Boltzmann transport, 4 runs (16 atoms): from 7 s (30 bands, 60 irreducible k-points) to 15 s (32 bands, 915 irreducible k-points) on 4 vCPUs (AMD EPYC), summing to 39 s.", "Together these used 3.1 vCPU-hours."]}}